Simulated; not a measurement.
{"formula": "Ca3CeTi4O12", "space_group": "Pm", "property": "plasma frequency and Fermi velocity", "method": {"name": "r²SCAN+U (U = 1 eV on Ce and 1.4 eV on Ti)", "program": "The DFT code and BoltzTraP2 26.3.1", "known_error": "In our tests on 28 metals, its plasma frequencies missed the measured ones by 13% in the median and were mostly too high, most of all in the magnets Fe and FeSn, at 1.7 and 2.6 times the measured."}, "notes": ["BoltzTraP2 interpolated the bands from 260 irreducible k-points. The sums over the Fermi surface are at 300 K, without spin–orbit coupling. The plasma frequency is Drude's, unscreened. All electrons are taken to have one mean free path λ, which isn't calculated. Correlations that make electrons heavier are left out.", "These figures depend on the U, and this method can leave a real Mott insulator metallic.", "These are the figures of the magnetic order that is given, and can change much with that order.", "Where Ce's 4f states lie at the Fermi level, their correlation can make the real velocity and plasma frequency far lower.", "The remaining notes are on the crystal's structure and ground state.", "r²SCAN+U can choose the wrong magnetic order, or give one to a crystal that really has none."], "caution": "The crystal's structure or ground state is in some doubt; see the notes after the results.", "values": {"plasma_frequency_eV": 1.84, "rms_fermi_velocity_1e5_m_per_s": 3.11, "resistivity_times_mean_free_path_1e-16_ohm_m2": 45.8, "lowest_plasma_frequency_eV": 1.68, "highest_plasma_frequency_eV": 1.93, "resistivity_times_mean_free_path_along_best_axis_1e-16_ohm_m2": 42.7, "resistivity_times_mean_free_path_along_worst_axis_1e-16_ohm_m2": 52.3, "spin_polarisation_of_current_percent": 100}, "structure": {"cell": {"a": 5.416, "b": 7.705, "c": 5.488, "beta": 90.13}, "sites": [["Ca", "1a", 0, 0, 0], ["Ca", "1a", 0.4843, 0, 0.5053], ["Ca", "1b", 0.5013, 0.5, 0.5873], ["Ce", "1b", 0.9855, 0.5, 0.0837], ["Ti", "2c", 0.4916, 0.2453, 0.0447], ["Ti", "2c", 0.9931, 0.2461, 0.5446], ["O", "1a", 0.57, 0, 0.0709], ["O", "1a", 0.914, 0, 0.5604], ["O", "1b", 0.0701, 0.5, 0.5354], ["O", "1b", 0.4225, 0.5, 0.0225], ["O", "2c", 0.1979, 0.2127, 0.2516], ["O", "2c", 0.2822, 0.2081, 0.7563], ["O", "2c", 0.7023, 0.2944, 0.3332], ["O", "2c", 0.7825, 0.2858, 0.8346]], "relaxed_in": "r²SCAN+U (U = 1 eV on Ce and 1.4 eV on Ti)", "starting_structure": "a guess, made by putting other elements into another crystal's structure, and relaxing or resizing it with learned potentials"}, "ground_state": {"method": "r²SCAN+U", "program": "dft", "energy_above_hull_meV_per_atom": 0, "magnetic_order": "ferrimagnetic"}, "notes_on_the_results": {"notes": ["The plasma frequency is 1.93 eV along b, 1.90 at 16° from [10−1] and 1.68 at 17° from [101], with a root mean square of 1.84.", "The resistivity times λ is 42.7 × 10⁻¹⁶ Ω m² along b, 43.6 at 18° from [10−1] and 52.3 at 19° from [101], with a harmonic mean of 45.8.", "The mean plasma frequency is 0.04 eV for the spin of the positive moments and 1.84 eV for the spin of the negative moments, which add in squares. In these sums the two spins have 0.00 and 0.15 states per eV and atom. With one relaxation time, the current's spin polarisation is 100%, in favour of the spin of the negative moments.", "The remaining notes are on the crystal's structure and ground state.", "The ground state's Fermi level lies about 1.0 eV above a gap of about 2.5 eV, with 2 electrons between them for every 20 atoms.", "The crystal comes out as a metal with its U, which suits insulators: a U favours moments, and an order of charges or orbitals that would open a gap can be missed."]}, "run_times": {"this_property": ["r²SCAN+U single point with band energies, 3 runs (20 atoms, 392 k-points, spin-polarised): from 6.9 min (bands at 320 k-points) to 7.1 min (bands at 108 k-points) on 16 vCPUs (Intel Xeon), summing to 21 min.", "BoltzTraP2, band interpolation and Boltzmann transport, 2 runs (20 atoms, 9 bands): 4 s (108 irreducible k-points) and 4 s (260 irreducible k-points) on 4 vCPUs (AMD EPYC).", "Together these used 5.6 vCPU-hours."]}}